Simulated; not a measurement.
{"formula": "Y2Rh3PtGe4", "space_group": "P-4m2", "property": "optical response and colour of a metal", "method": {"name": "r²SCAN", "program": "dft", "known_error": "In our tests on 21 metals, its reflectance near 633 nm missed the measured one by 4 percentage points in the median, but by 19 to 28 in copper, TiN and AuAl₂, and in an earlier test by 38 in VN."}, "notes": ["The spectrum is that of independent particles, without local fields or spin–orbit coupling. The free electrons' damping isn't calculated, but taken as 0.1 eV. The transitions between bands are smeared by 0.1 eV, and their lifetimes, which would smooth peaks and dips, are left out.", "A reflectance is a flat surface's at normal incidence, and the colour is that of its mirror reflection in daylight. They and ε are means over polarisations. The film is free-standing and has that mean ε, and the sunlight is AM1.5G. The sphere is far smaller than the wavelength, and a value for a range is a mean over photon energy.", "The lowest plasmon is taken as the first energy at which ε₁ rises through zero with an ε₂ under 2, or under 5 if that zero is sharp. The strongest peak of energy loss can lie far higher. Over 8 eV ε₁ often grazes zero, so the plasmon can be many eV wide, and another zero could have counted. Its energy hasn't been tested against measurement."], "values": {"unscreened_plasma_energy_of_free_electrons_eV": 4.03, "least_unscreened_plasma_energy_over_polarisations_eV": 2.38, "polarisation_of_plasmon_and_onset": "across c", "lowest_plasmon_eV": 17.53, "interband_onset_eV": null, "reflectance_percent": {"450 nm": 42, "550 nm": 47, "633 nm": 55, "650 nm": 56}, "permittivity_at_633_nm": {"ε1": -4.3, "ε2": 13}, "interband_ε2": {"0.5 eV": 76, "0.75 eV": 55, "1 eV": 42, "1.25 eV": 28, "1.5 eV": 20, "2 eV": 13, "3 eV": 9.1, "5 eV": 7.4}, "plasmonic_quality_−ε1/ε2_at_633_nm": 0.32, "colour_CIELAB": {"L*": 75, "a*": 6, "b*": 7, "C*": 9}, "sunlight_absorbed_by_an_opaque_piece_percent": 42, "daylight_through_a_10_nm_film_percent": 37, "width_of_hyperbolic_range_eV": 0.0, "absorption_of_a_small_sphere_in_water_um2_per_um3": {"400 to 700 nm": 22, "700 to 1350 nm": 5.9}, "mean_interband_ε2_from_800_to_2500_nm": 42}, "structure": {"cell": {"a": 4.159, "c": 10.208}, "sites": [["Y", "2g", 0, 0.5, 0.2582], ["Rh", "1a", 0, 0, 0], ["Rh", "2g", 0, 0.5, 0.6281], ["Pt", "1b", 0.5, 0.5, 0], ["Ge", "1c", 0.5, 0.5, 0.5], ["Ge", "1d", 0, 0, 0.5], ["Ge", "2g", 0, 0.5, 0.8618]], "relaxed_in": "r²SCAN", "starting_structure": "a calculated one from the Alexandria database"}, "ground_state": {"method": "r²SCAN", "program": "dft", "energy_above_hull_meV_per_atom": 51, "magnetic_order": "none"}, "notes_on_the_results": {"notes": ["The free electrons' plasma energy is 4.03 eV (4.6 across c and 2.4 along c). The plasmon is given for light polarised across c, where the crystal conducts best. That polarisation's ε₁ first rises through zero at 2.40 eV, but with an ε₂ of 11 that is too damped to count as a plasmon. The lowest zero that is sharp, or has little loss, is the plasmon at 17.53 eV.", "Up to 8 eV, the mean ε₂ of the transitions between bands has a local peak of 77 at 0.5 eV. For light polarised across c, the ε₂ of the transitions between bands is already over 1 at 0.3 eV, the lowest energy that is looked at, so no onset is given. A clear window, in which it stays under 1 just above the plasmon, is looked for only where the plasmon lies under 5 eV.", "At 633 nm, depending on the polarisation, it reflects 52% across c and 61% along c, a contrast of 9 points.", "The absorption of a small sphere of it in water has no strong, clear peak between 0.5 and 5 eV, but rises to 47 μm² per μm³ by 5 eV. The sphere's plasmon needs ε₁ near −3.5 and a small ε₂.", "From 5.12 eV to 6.17 eV, ε₁ is negative for one polarisation and positive for another, and that is the widest of several such stretches. But to count as hyperbolic it has to be larger in size than ε₂ in both, and no such range is 0.05 eV wide. Within that stretch it comes nearest at 5.84 eV, where ε is 2.8 + 7.6i across c and −0.99 + 7.1i along c."]}, "run_times": {"this_property": ["r²SCAN single point with independent-particle optics (10 atoms, 384 k-points, 192-point k-mesh for the optics, 159 bands, k·p interpolation between the k-points): 93 s on 4 vCPUs (AMD EPYC)."]}}